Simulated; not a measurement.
{"formula": "Ta6InSb", "space_group": "Pm-3", "property": "optical response and colour of a metal", "method": {"name": "r²SCAN", "program": "dft", "known_error": "In our tests on 21 metals, its reflectance near 633 nm missed the measured one by 4 percentage points in the median, but by 19 to 28 in copper, TiN and AuAl₂, and in an earlier test by 38 in VN."}, "notes": ["The spectrum is that of independent particles, without local fields or spin–orbit coupling. The free electrons' damping isn't calculated, but taken as 0.1 eV. The transitions between bands are smeared by 0.1 eV, and their lifetimes, which would smooth peaks and dips, are left out.", "A reflectance is a flat surface's at normal incidence, and the colour is that of its mirror reflection in daylight. They and ε are means over polarisations. The film is free-standing and has that mean ε, and the sunlight is AM1.5G. The sphere is far smaller than the wavelength, and a value for a range is a mean over photon energy.", "The lowest plasmon is taken as the first energy at which ε₁ rises through zero with an ε₂ under 2, or under 5 if that zero is sharp. The strongest peak of energy loss can lie far higher. Over 8 eV ε₁ often grazes zero, so the plasmon can be many eV wide, and another zero could have counted. Its energy hasn't been tested against measurement."], "values": {"unscreened_plasma_energy_of_free_electrons_eV": 3.73, "lowest_plasmon_eV": 20.11, "interband_onset_eV": null, "reflectance_percent": {"450 nm": 50, "550 nm": 55, "633 nm": 57, "650 nm": 56}, "permittivity_at_633_nm": {"ε1": 4.8, "ε2": 28}, "interband_ε2": {"0.5 eV": 61, "0.75 eV": 34, "1 eV": 26, "1.25 eV": 26, "1.5 eV": 27, "2 eV": 27, "3 eV": 18, "5 eV": 13}, "colour_CIELAB": {"L*": 79, "a*": 0, "b*": 4, "C*": 4}, "sunlight_absorbed_by_an_opaque_piece_percent": 43, "daylight_through_a_10_nm_film_percent": 18, "absorption_of_a_small_sphere_in_water_um2_per_um3": {"400 to 700 nm": 11, "700 to 1350 nm": 4.6}, "mean_interband_ε2_from_800_to_2500_nm": 32}, "structure": {"cell": {"a": 5.288}, "sites": [["Ta", "6f", 0.2516, 0, 0.5], ["In", "1a", 0, 0, 0], ["Sb", "1b", 0.5, 0.5, 0.5]], "relaxed_in": "r²SCAN", "starting_structure": "a guess, made by putting other elements into a structure that a learned potential had relaxed, and scaling its cell"}, "ground_state": {"method": "r²SCAN", "program": "dft", "energy_above_hull_meV_per_atom": 66, "magnetic_order": "none"}, "notes_on_the_results": {"notes": ["The mean ε₁ first rises through zero at 0.97 eV, but with an ε₂ of 28 that is too damped to count as a plasmon. The lowest zero that is sharp, or has little loss, is the plasmon at 20.11 eV.", "The mean ε₂ of the transitions between bands is already over 1 at 0.3 eV, the lowest energy that is looked at, so no onset is given. A clear window, in which it stays under 1 just above the plasmon, is looked for only where the plasmon lies under 5 eV.", "The absorption of a small sphere of it in water has no strong, clear peak between 0.5 and 5 eV, but rises to 40 μm² per μm³ by 5 eV. The sphere's plasmon needs ε₁ near −3.5 and a small ε₂."]}, "run_times": {"this_property": ["r²SCAN single point with independent-particle optics (8 atoms, 432 k-points, 128 bands, k·p interpolation between the k-points): 53 s on 4 vCPUs (AMD EPYC)."]}}